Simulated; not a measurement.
{"formula": "Y6IrO12", "space_group": "R-3", "property": "quasiparticle band gap", "method": {"name": "G₀W₀ from r²SCAN, without phonons or spin–orbit coupling", "program": "VASP 6.6.1", "known_error": "We have no test on such magnets, and in our tests on 16 magnetic insulators of 3d metals, G₀W₀ from r²SCAN missed the measured gap, mostly an optical one, by 0.35 eV on average and by 1.1 at worst, and was usually too narrow."}, "notes": ["Whether the gap is direct is judged in the zone of the magnetic cell, which is twice as large as the crystal's primitive cell and folds its bands.", "Spin–orbit coupling on Ir could move the gap by tenths of an eV or more, either way.", "VASP gives the quasiparticle levels, in the ground state's magnetic order, and our own scripts extrapolate them in k-points and basis and interpolate them between k-points.", "The remaining notes are on the crystal's structure and ground state.", "The magnetic orders were compared without spin–orbit coupling, which is strong on Ir, and can change which is lowest.", "r²SCAN can choose the wrong magnetic order, or give one to a crystal that really has none."], "caution": "Some of these results are doubtful; see the notes after them.", "values": {"band_gap_eV": 2.15, "gap_type": "direct, or nearly so", "least_direct_gap_eV": 2.15, "numerical_error_eV": 0.16, "band_gap_with_spin_orbit_eV": null, "band_gap_in_r²SCAN_eV": 1.08, "quasiparticle_weight_at_valence_top": 0.72, "quasiparticle_weight_at_conduction_bottom": 0.71}, "structure": {"cell": {"a": 9.755, "c": 9.324}, "sites": [["Y", "18f", 0.0427, 0.2547, 0.6443], ["Ir", "3a", 0, 0, 0], ["O", "18f", 0.0325, 0.2241, 0.401], ["O", "18f", 0.0414, 0.1859, 0.8892]], "relaxed_in": "r²SCAN", "starting_structure": "a calculated one from the Alexandria database"}, "ground_state": {"method": "r²SCAN", "program": "our DFT code", "energy_above_hull_meV_per_atom": 0, "band_gap_eV": 1.07, "band_gap_with_spin_orbit_eV": 0.9, "magnetic_order": "antiferromagnetic"}, "notes_on_the_results": {"notes": ["Other k-points, in another valley or along a flat band, lie so near an edge in energy that whether the gap is direct is too close to tell.", "By their charge within the atoms' spheres, the states at the top are 49% O p and 32% Ir d, and those at the bottom 52% Ir d and 30% O p. In these runs r²SCAN's own gap is 1.08 eV. The electrons' permittivity ε∞, in the RPA on r²SCAN's orbitals, is 4.8 on the finest mesh. The quasiparticles' weights Z are 0.72 at the top and 0.71 at the bottom.", "Convergence: meshes of 2 and 8 k-points, with the screening and the empty bands cut off at 100 eV, put the two edge states 2.23 eV apart. Extrapolating the mesh changes that by 0.00 eV, and extrapolating the basis by −0.07 eV. These steps are numerical, and only their sum is G₀W₀'s gap. The basis's effect was found on a coarse mesh, in the chemical cell with parallel spins, with cutoffs of up to 330 eV, and carried to these states by a fit on their orbitals. The gap's numerical error is about ±0.16 eV, mostly from the basis.", "With spin–orbit coupling and the spins along c, the gap is 1.94 eV. The shifts are those of like states in self-consistent r²SCAN+U, at the edges' k-points and others near them in energy. That run has a U of 4 eV, starts from the collinear filling of the d orbitals, and tries no other. These values with the coupling are unsure, since on Ir the coupling may be strong enough to reorder a shell or to bring another level to the gap, which such shifts would miss.", "The remaining notes are on the crystal's structure and ground state.", "The ground state's band edges weren't searched for again with spin–orbit coupling, so its gap with that may be too wide."]}, "run_times": {"this_property": ["VASP, G₀W₀@r²SCAN quasiparticle energies with their ground state, 2 runs (100 eV screening cutoff, spin-polarised): 2.7 min (19 atoms, 1 k-point, 656 bands) and 30 min (38 atoms, 2 k-points, 1,312 bands) on 16 vCPUs (AMD EPYC).", "VASP, G₀W₀@r²SCAN quasiparticle energies with their ground state, 3 runs (spin-polarised): from 14 min (19 atoms, 1 k-point, 2,528 bands, 260 eV screening cutoff) to 3.6 h (38 atoms, 2×2×2 k-mesh, 1,312 bands, 100 eV screening cutoff) on 32 vCPUs, summing to 4.2 h.", "VASP, r²SCAN+U band energies with and without spin–orbit coupling, including ground states in r²SCAN and r²SCAN+U (38 atoms, 1 k-point, spin-polarised): 93 min on 16 vCPUs (AMD EPYC).", "Together these used 169 vCPU-hours."]}}